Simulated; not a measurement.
{"formula": "Ba3Ag2Ge2", "space_group": "C2/m", "property": "optical response and colour of a metal", "method": {"name": "r²SCAN", "program": "dft", "known_error": "In our tests on 21 metals, its reflectance near 633 nm missed the measured one by 4 percentage points in the median, but by 19 to 28 in copper, TiN and AuAl₂, and in an earlier test by 38 in VN."}, "notes": ["The spectrum is that of independent particles, without local fields or spin–orbit coupling. The free electrons' damping isn't calculated, but taken as 0.1 eV. The transitions between bands are smeared by 0.1 eV, and their lifetimes, which would smooth peaks and dips, are left out.", "A reflectance is a flat surface's at normal incidence, and the colour is that of its mirror reflection in daylight. They and ε are means over polarisations. The film is free-standing and has that mean ε, and the sunlight is AM1.5G. The sphere is far smaller than the wavelength, and a value for a range is a mean over photon energy. The dip is the lowest clear local minimum from 390 to 750 nm, and its place is only rough.", "r²SCAN puts the filled d bands of Ag too high, so any transitions from them begin too low, in a true metal by some tenths of an eV.", "The lowest plasmon is taken as the first energy at which ε₁ rises through zero with an ε₂ under 2, or under 5 if that zero is sharp. The strongest peak of energy loss can lie far higher. Over 8 eV ε₁ often grazes zero, so the plasmon can be many eV wide, and another zero could have counted. Its energy hasn't been tested against measurement."], "structure": {"cell": {"a": 12.004, "b": 4.949, "c": 8.024, "beta": 109.62}, "sites": [["Ba", "2a", 0, 0, 0], ["Ba", "4i", 0.1766, 0, 0.6312], ["Ag", "4i", 0.3124, 0, 0.0781], ["Ge", "4i", 0.4778, 0, 0.6462]], "relaxed_in": "r²SCAN", "starting_structure": "a calculated one from the Alexandria database"}, "values": {"unscreened_plasma_energy_of_free_electrons_eV": 2.37, "least_unscreened_plasma_energy_over_polarisations_eV": 1.25, "polarisation_of_plasmon_and_onset": "in the direction in which the crystal conducts best", "lowest_plasmon_eV": 9.49, "interband_onset_eV": null, "reflectance_percent": {"450 nm": 38, "550 nm": 46, "633 nm": 43, "650 nm": 43}, "permittivity_at_633_nm": {"ε1": 4.3, "ε2": 13}, "dip_in_reflectance": {"wavelength_nm": 720, "reflectance_percent": 41}, "interband_ε2": {"0.5 eV": 18, "0.75 eV": 15, "1 eV": 18, "1.25 eV": 15, "1.5 eV": 13, "2 eV": 13, "3 eV": 8.6, "5 eV": 5.3}, "colour_CIELAB": {"L*": 73, "a*": -6, "b*": 7, "C*": 9}, "sunlight_absorbed_by_an_opaque_piece_percent": 56, "daylight_through_a_10_nm_film_percent": 34, "width_of_hyperbolic_range_eV": 0.06, "absorption_of_a_small_sphere_in_water_um2_per_um3": {"400 to 700 nm": 21, "700 to 1350 nm": 7.3}, "mean_interband_ε2_from_800_to_2500_nm": 15}, "ground_state": {"method": "r²SCAN", "program": "dft", "energy_above_hull_meV_per_atom": 56, "magnetic_order": "none"}, "notes_on_the_results": {"notes": ["The free electrons' plasma energy is 2.37 eV (3.0 along b, 2.6 at 45° from c and 1.2 at 25° from a). The plasmon is given for light polarised in the direction in which the crystal conducts best. That polarisation's ε₁ first rises through zero at 0.84 eV, but with an ε₂ of 12 that is too damped to count as a plasmon. The lowest zero that is sharp, or has little loss, is the plasmon at 9.49 eV.", "Up to 8 eV, the mean ε₂ of the transitions between bands has a local peak of 18 at 1.0 eV. For light polarised in the direction in which the crystal conducts best, the ε₂ of the transitions between bands is already over 1 at 0.3 eV, the lowest energy that is looked at, so no onset is given. A clear window, in which it stays under 1 just above the plasmon, is looked for only where the plasmon lies under 5 eV.", "At 633 nm, by axis, ε is 0.32 + 16i at 52° from c, 3.9 + 11i along b and 8.7 + 14i at 32° from a. Depending on the polarisation, the reflectance runs from 38 to 49%, a contrast of 11 points.", "The absorption of a small sphere of it in water has no strong, clear peak between 0.5 and 5 eV, but rises to 74 μm² per μm³ by 5 eV. The sphere's plasmon needs ε₁ near −3.5 and a small ε₂.", "From 0.49 eV to 0.55 eV the crystal is hyperbolic: ε₁ is negative for one polarisation and positive for another, and in both larger in size than ε₂. The loss matters least at 0.51 eV, where ε is −23 + 20i along b and 13 + 12i at 24° from a. Its lower end is set by the positive ε₁, and just beyond it ε is 12 + 12i at 25° from a. Its upper end is set by the negative ε₁, and just beyond it ε is −17 + 17i along b."]}, "run_times": {"this_property": ["r²SCAN single point with independent-particle optics (7 atoms, 288 k-points, 125 bands, k·p interpolation between the k-points): 1.9 min on 4 vCPUs (AMD EPYC)."]}}